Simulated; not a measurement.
{"formula": "NiTiTeO6", "space_group": "P-31c", "property": "lattice thermal conductivity", "of": {"temperature_K": 600}, "method": {"name": "the phonons' Boltzmann equation with three-phonon, four-phonon and isotope scattering but none by spins, and wave-like tunnelling between branches, on forces from r²SCAN+U", "program": "The DFT code, phono3py 4.13 and FourPhonon 1.3, with our own scripts for the force constants", "known_error": "In our test of r²SCAN near 300 K on 7 crystals with such strongly damped phonons, it was typically a factor of 1.4 from the measured value, and mostly too low. None of those was a metal or a magnet, or held hydrogen."}, "notes": ["The crystal is taken as perfectly ordered, and any mixing of its elements on one kind of site, as in a solid solution, would usually lower the conductivity, and greatly if their masses differ widely.", "The conductivity is a mean over directions, for the perfect lattice as it is at 0 K, whether or not that survives to this temperature.", "The force constants were fitted to the forces in 78 randomly displaced supercells, with Born charges found by perturbation theory with PBEsol+U, on the crystal as relaxed in that, with a U of 6.2 eV on Ni.", "The forces are those of the antiferromagnetic state that was calculated, at 0 K. Heat that the spins carry is left out, and so is their scattering of phonons. That scattering would lower the lattice's part, above all where the spins are disordered. In our test at 300 K, MnF₂, MnO and MnTe, and NiO and Fe₂O₃ with a U, came out at 0.7 to 1.4 times their measured conductivities, but Cr₂O₃ at 3.4 times.", "The strongest bonds set the cubic forces' share, which says little of a loosely held atom.", "The carriers' medians are weighted by the heat that each mode carries, and that of the free path needn't be the product of the other two. These medians follow whichever modes still carry the heat, so more scattering can raise them.", "Branches are counted from the lowest at each wavevector.", "The phonons' mesh has 405 wavevectors, and a listed mode's share of the heat is that of all its equivalent wavevectors together. The modes nearest Γ also stand for the longer waves that the mesh misses, so their shares, and those of the lowest frequencies, depend on the mesh.", "Tunnelling between branches is in the conductivity, and is left out of the shares of the heat and of the medians.", "The heat capacity and the diffusivity too are the vibrations' alone.", "Wavevectors q are in the reciprocal axes of the conventional cell.", "The values leave out spin–orbit coupling.", "The remaining notes are on the crystal's structure and ground state.", "In our tests on oxides of divalent Mn or Ni, the gap in r²SCAN with a U was mostly too narrow, by up to 1.8 eV.", "r²SCAN+U can choose the wrong magnetic order, or give one to a crystal that really has none."], "caution": "Some of these results are doubtful; see the notes after them.", "structure": {"cell": {"a": 5.072, "c": 8.847}, "sites": [["Ni", "2b", 0, 0, 0], ["Ti", "2c", "1/3", "2/3", 0.25], ["Te", "2d", "2/3", "1/3", 0.25], ["O", "12i", 0.0059, 0.3554, 0.6324]], "relaxed_in": "r²SCAN+U (U = 2.4 eV on Ni and 1.4 eV on Ti)", "starting_structure": "a calculated one from the Alexandria database"}, "values": {"conductivity_W_per_m_K": 3.7, "conductivity_by_axis_W_per_m_K": {"a": 3.9, "b": 3.9, "c": 3.4}, "isotopically_pure_conductivity_W_per_m_K": 3.8, "conductivity_in_100_nm_grains_W_per_m_K": 3.0, "conductivity_by_axis_within_one_100_nm_grain_W_per_m_K": {"a": 3.2, "b": 3.2, "c": 2.7}, "frequency_below_which_heat_is_carried_in_100_nm_grains_cm-1": {"50%": 87, "90%": 281}, "percent_of_heat_by_the_lowest_three_branches_in_100_nm_grains": 57, "lattice_thermal_diffusivity_mm2_per_s": 1.1, "isochoric_heat_capacity_MJ_per_m3_K": 3.45, "heat_carriers": {"median_free_path_nm": 16, "median_speed_km_per_s": 3.4, "median_lifetime_ps": 3.8, "percent_of_heat_capacity_that_carries_half_the_heat": 0.73}, "frequency_below_which_heat_is_carried_cm-1": {"50%": 72, "90%": 254}, "percent_of_heat_by_frequency_cm-1": {"0 to 50": 24, "50 to 100": 43, "100 to 150": 16, "150 to 200": 6, "200 to 250": 1, "250 to 300": 4, "300 to 350": 2, "over 350": 5}, "percent_of_heat_by_branch": {"1": 15, "2": 31, "3": 19, "4": 7, "5": 5, "6": 3, "7 to 54": 20}, "modes_that_carry_the_most_heat": [{"branch": 3, "at": "q = (1/9, 0, 0)", "equivalent_wavevectors": 6, "frequency_cm-1": 62, "speed_km_per_s": 7.2, "lifetime_ps": 10, "percent_of_heat": 9.2}, {"branch": 2, "at": "q = (1/9, 0, 1/5)", "equivalent_wavevectors": 12, "frequency_cm-1": 41, "speed_km_per_s": 3.6, "lifetime_ps": 20, "percent_of_heat": 7.9}, {"branch": 2, "at": "q = (1/9, 0, 0)", "equivalent_wavevectors": 6, "frequency_cm-1": 32, "speed_km_per_s": 3.6, "lifetime_ps": 28, "percent_of_heat": 6.6}, {"branch": 3, "at": "q = (1/9, 0, 1/5)", "equivalent_wavevectors": 12, "frequency_cm-1": 72, "speed_km_per_s": 6.3, "lifetime_ps": 3.6, "percent_of_heat": 4.3}, {"branch": 2, "at": "q = (1/9, 0, 2/5)", "equivalent_wavevectors": 12, "frequency_cm-1": 63, "speed_km_per_s": 3.4, "lifetime_ps": 13, "percent_of_heat": 3.6}, {"branch": 3, "at": "q = (0, 0, 1/5)", "equivalent_wavevectors": 2, "frequency_cm-1": 43, "speed_km_per_s": 5.5, "lifetime_ps": 17, "percent_of_heat": 3.0}, {"branch": 1, "at": "q = (1/9, 0, 1/5)", "equivalent_wavevectors": 12, "frequency_cm-1": 40, "speed_km_per_s": 3.5, "lifetime_ps": 8.1, "percent_of_heat": 2.9}, {"branch": 5, "at": "q = (1/9, 1/9, 1/5)", "equivalent_wavevectors": 6, "frequency_cm-1": 110, "speed_km_per_s": 6.0, "lifetime_ps": 3.5, "percent_of_heat": 1.5}], "heat_capacity_weighted_anharmonic_linewidth_percent_of_frequency": 4.1, "cubic_forces_at_classical_thermal_displacements_percent_of_harmonic": 18, "four_phonon_percent_of_heat_carrying_phonons_scattering": 10, "tunnelling_percent_of_conductivity": 14}, "ground_state": {"method": "r²SCAN+U", "program": "dft", "energy_above_hull_meV_per_atom": 56, "magnetic_order": "antiferromagnetic"}, "notes_on_the_results": {"notes": ["The conductivity would be 11% higher without four-phonon scattering, and 1% higher in the relaxation-time approximation.", "Our own correction for the longest sound waves, which phono3py's mesh samples poorly, gives 13% of the conductivity.", "The grains' walls are taken to scatter every phonon. The conductivity in grains includes 0.52 W/(m K) of tunnelling, which was calculated again with the walls' scattering added to the modes' widths. The values by axis within one grain include tunnelling.", "Tunnelling isn't calculated again for the mean values without four-phonon scattering and with one isotope of each element, but is held at 0.52 W/(m K).", "By the fitted force constants, the lowest optical mode at Γ is 92 cm⁻¹, moving the atoms mostly perpendicular to c, with 51% of its kinetic energy on Te, 31% on O and 19% on Ti; and the lowest mode of the waves that double the cell, at A, is 60 cm⁻¹, moving the atoms mostly perpendicular to c, with 42% of its kinetic energy on Te, 29% on O, 16% on Ti and 14% on Ni. A mode can be low because its atoms are heavy, so these shares needn't show which atom is held most loosely.", "At 600 K its phonons are strongly damped. Heat then also shifts their frequencies, which is left out, and can change the value by a third or more.", "A separate calculation of its harmonic spectrum, by frozen waves, found no imaginary mode at its own wavevectors."]}, "run_times": {"this_property": ["Drawing of randomly displaced supercells: 3 s on 4 vCPUs (Intel Xeon).", "r²SCAN+U single point, 25 runs (spin-polarised): from 26 s (54 atoms, 6 k-points) to 3.1 min (90 atoms, 4 k-points) on 4 vCPUs, summing to 30 min.", "r²SCAN+U single point, 4 runs (spin-polarised): from 3 s (72 atoms, 2×2×2 k-mesh) to 4 s (90 atoms, 4 k-points) on one H100 GPU, summing to 15 s.", "r²SCAN+U single point, 53 runs (spin-polarised): from 16 s (54 atoms, 6 k-points) to 84 s (90 atoms, 2×2×2 k-mesh) on 16 vCPUs, summing to 31 min.", "PBEsol+U single point, 2 runs (18 atoms, spin-polarised): 10 s (48 k-points) and 41 s (320 k-points) on 4 vCPUs (AMD EPYC).", "PBEsol+U relaxation (18 atoms, 48 k-points, spin-polarised, 5 steps): 10 s on 4 vCPUs (Intel Xeon 6975P-C).", "PBEsol+U single point with band energies, 2 runs (18 atoms, 320 k-points, spin-polarised): 28 s (bands at 72 k-points) and 59 s (bands at 42 k-points) on 4 vCPUs.", "PBEsol+U single point with band energies (18 atoms, 320 k-points, bands at 46 k-points, spin-polarised): 17 s on 16 vCPUs (AMD EPYC).", "PBEsol+U DFPT permittivity and Born charges with their ground state (18 atoms, 75 k-points, 144-point k-mesh for the field's response in a reduced basis, spin-polarised): 2.3 min on 16 vCPUs (AMD EPYC).", "phono3py and FourPhonon, phonon Boltzmann transport with three-phonon scattering and randomly sampled four-phonon processes, after a fit of force constants to given forces (18 atoms, 405 three-phonon q-points): 3.4 min on 16 vCPUs (AMD EPYC).", "Together these used 12 vCPU-hours and 15 s of an H100."]}}